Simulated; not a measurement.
{"formula": "Cd0.5Sr0.5CN2", "space_group": "R-3m", "property": "random alloy", "of": {"alloy": "Cd1-xSrxCN2", "x": 0.5}, "method": {"name": "r²SCAN on a special quasirandom cell of 120 atoms, at 0 K and without the entropy of mixing; the gap is HSE06's without spin–orbit coupling, self-consistent on one k-point, plus what a dense mesh adds in the end members, and with degenerate band edges averaged", "program": "The DFT code, and icet 4.0 for the arrangement", "known_error": "In our tests on 150 semiconductors to which it gave 1 to 4 eV, HSE06 missed the measured gap by 0.3 eV on average, and was up to about 1 eV too narrow in ionic ones."}, "notes": ["The distances are means over each shared site's 6 nearest atoms."], "caution": "Some of these results are doubtful; see the notes after them.", "values": {"band_gap_eV": 3.95, "band_gap_with_spin_orbit_eV": 3.94, "gap_type": null, "bowing_at_this_x_eV": null, "end_members_gaps_in_this_structure_eV": {"CdCN2": 3.63, "SrCN2": 4.38}, "mixing_energy_meV_per_atom": 13.5, "interaction_parameter_eV_per_shared_site": 0.215, "formation_energy_eV_per_atom": -0.488, "density_g_per_cm3": 3.88, "volume_Å3_per_atom": 15.0, "volume_above_vegards_law_percent": -0.8, "mean_nearest_neighbour_distances_Å": {"Cd–N": 2.41, "Sr–N": 2.59}}, "structure": {"cell": {"a": 3.744, "c": 14.828}, "sites": [[{"Cd": 0.5, "Sr": 0.5}, "3a", 0, 0, 0], ["C", "3b", 0, 0, 0.5], ["N", "6c", 0, 0, 0.4176]], "relaxed_in": "r²SCAN", "starting_structure": "one between the relaxed CdCN2 and SrCN2, both begun in the structure of CdCN2, which is a measured one from the Crystallography Open Database"}, "ground_state": {"method": "r²SCAN", "program": "dft", "energy_above_hull_meV_per_atom": 13}, "notes_on_the_results": {"notes": ["The valence top has only 13% of its weight at Γ, unlike an end member's, so the gap counts as neither direct nor indirect. It may be narrower in a larger cell.", "The bowing has no value, since a band edge is unlike the end members'. Taken as they stand, the gaps would give 2.45 eV.", "That figure is of the gap at Γ, which is 3.70 eV in CdCN2 and 5.42 in SrCN2.", "The structure is the supercell's average, in CdCN2's symmetry, and the atoms lie up to 0.29 Å from its sites. A learned potential took the relaxation's first steps, and DFT finished it.", "The formation energy is relative to hcp Cd, fcc Sr (ferromagnetic in r²SCAN, unlike the real metal; the moments lower that metal by about 8 meV per Sr atom), graphite and N₂ molecules."]}, "run_times": {"this_property": ["r²SCAN single point, 2 runs (4 atoms): 4 s (864 k-points) and 5 s (196 k-points, spin-polarised) on 4 vCPUs.", "r²SCAN relaxation (4 atoms, 196 k-points, 5 steps): 5 s on 4 vCPUs (Intel Xeon 6975P-C).", "r²SCAN single point with band energies, 3 runs (4 atoms, 196 k-points): from 6 s (bands at 21 k-points) to 8 s (bands at 150 k-points) on 4 vCPUs (Intel Xeon), summing to 20 s.", "The learned potential PET-MAD, first guess at the structure, which DFT may not use (4 atoms): 13 s on 4 vCPUs (AMD EPYC).", "r²SCAN single point, 4 runs (4 atoms): from 7 s (196 k-points, spin-polarised) to 8 s (240 k-points) on 4 vCPUs (Intel Xeon), summing to 30 s.", "r²SCAN relaxation (4 atoms, 196 k-points, 6 steps): 11 s on 4 vCPUs (Intel Xeon).", "r²SCAN relaxation (120 atoms, 2×2×2 k-mesh, 5 steps): 99 s on 16 vCPUs (Intel Xeon).", "r²SCAN single point with band energies, 5 runs (4 atoms): from 5 s (196 k-points, bands at 15 k-points) to 8 s (196 k-points, bands at 99 k-points) on 4 vCPUs (Intel Xeon), summing to 29 s.", "r²SCAN single point with band energies (120 atoms, 1 k-point, bands at 11 k-points): 70 s on 16 vCPUs (Intel Xeon).", "The learned potential PET-MAD, relaxations of the shaken end members, with the choice of their supercell (120 atoms): 2.2 min on 4 vCPUs (AMD EPYC).", "HSE06 single point with band energies, 4 runs (4 atoms, bands at 5 k-points): from 5 s (196 k-points) to 16 s (30 k-points) on 16 vCPUs, summing to 34 s.", "icet and the learned potential PET-MAD, search for a special quasirandom structure, and its relaxation to start DFT from (120 atoms): 64 s on 4 vCPUs (AMD EPYC).", "r²SCAN+SOC single point with band energies, 2 runs (4 atoms, 30 k-points, bands at 5 k-points): 7 s each on 4 vCPUs (Intel Xeon).", "HSE06 single point with unfolded bands (120 atoms, 1 k-point, bands at 4 k-points): 66 min on 16 vCPUs (Intel Xeon).", "Together these used 19 vCPU-hours.", "Its runs, timed or not, include those on its pure end members."]}}